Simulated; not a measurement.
{"formula": "Zr3Ni5", "space_group": "P4/mmm", "property": "plasma frequency and Fermi velocity", "method": {"name": "r²SCAN", "program": "The DFT code and BoltzTraP2 26.3.1", "known_error": "In our tests on 28 metals, its plasma frequencies missed the measured ones by 13% in the median and were mostly too high, most of all in the magnets Fe and FeSn, at 1.7 and 2.6 times the measured."}, "notes": ["BoltzTraP2 interpolated the bands from 1440 irreducible k-points. The sums over the Fermi surface are at 300 K, without spin–orbit coupling. The plasma frequency is Drude's, unscreened. All electrons are taken to have one mean free path λ, which isn't calculated. Correlations that make electrons heavier are left out.", "These are the figures of the magnetic order that is given, and can change much with that order."], "caution": "The crystal's structure or ground state is in some doubt; see the notes after the results.", "structure": {"cell": {"a": 3.274, "c": 11.021}, "sites": [["Zr", "1a", 0, 0, 0], ["Zr", "2h", 0.5, 0.5, 0.3575], ["Ni", "1b", 0, 0, 0.5], ["Ni", "2g", 0, 0, 0.2449], ["Ni", "2h", 0.5, 0.5, 0.1231]], "relaxed_in": "r²SCAN", "starting_structure": "a calculated one from the Open Quantum Materials Database"}, "values": {"plasma_frequency_eV": 3.47, "rms_fermi_velocity_1e5_m_per_s": 3.47, "resistivity_times_mean_free_path_1e-16_ohm_m2": 15.7, "lowest_plasma_frequency_eV": 2.75, "highest_plasma_frequency_eV": 3.78, "resistivity_times_mean_free_path_along_best_axis_1e-16_ohm_m2": 13.3, "resistivity_times_mean_free_path_along_worst_axis_1e-16_ohm_m2": 24.8}, "ground_state": {"method": "r²SCAN", "program": "dft", "energy_above_hull_meV_per_atom": 102, "magnetic_order": "antiferromagnetic", "kind_of_order_is_decided_in_this_method": false}, "notes_on_the_results": {"notes": ["The plasma frequency is 3.78 eV in the ab plane and 2.75 along c, with a root mean square of 3.47. On their own k-mesh, these sums have 0.56 states per eV and atom at the Fermi level.", "The resistivity times λ is 13.3 × 10⁻¹⁶ Ω m² in the ab plane and 24.8 along c, with a harmonic mean of 15.7.", "The remaining notes are on the crystal's structure and ground state.", "Another structure of this formula, one from Alexandria in space group Cmcm, lies 68 meV per atom below the crystal.", "The magnetic order is undecided, since the lowest states are too close to rank with confidence. Only some starts reach its moments, and DFT often gives such a metal moments that the real one lacks, so this one's may not be real."]}, "run_times": {"this_property": ["r²SCAN single point with band energies, 14 runs (16 atoms, 512 k-points, spin-polarised): from 38 s (bands at 288 k-points) to 3.1 min (bands at 320 k-points) on 16 vCPUs, summing to 22 min.", "BoltzTraP2, band interpolation and Boltzmann transport, 5 runs (16 atoms, 20 bands): from 5 s (228 irreducible k-points) to 18 s (1,440 irreducible k-points) on 4 vCPUs, summing to 44 s.", "Together these used 6.0 vCPU-hours."]}}